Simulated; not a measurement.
{"formula": "Ca2Au6Si3", "space_group": "P-62m", "property": "plasma frequency and Fermi velocity", "method": {"name": "r²SCAN", "program": "The DFT code and BoltzTraP2 26.3.1", "known_error": "In our tests on 28 metals, its plasma frequencies missed the measured ones by 13% in the median and were mostly too high, most of all in the magnets Fe and FeSn, at 1.7 and 2.6 times the measured."}, "notes": ["BoltzTraP2 interpolated the bands from 528 irreducible k-points. The sums over the Fermi surface are at 300 K, without spin–orbit coupling. The plasma frequency is Drude's, unscreened. All electrons are taken to have one mean free path λ, which isn't calculated. Correlations that make electrons heavier are left out."], "values": {"plasma_frequency_eV": 4.3, "rms_fermi_velocity_1e5_m_per_s": 5.91, "resistivity_times_mean_free_path_1e-16_ohm_m2": 17.4, "lowest_plasma_frequency_eV": 3.49, "highest_plasma_frequency_eV": 5.58, "resistivity_times_mean_free_path_along_best_axis_1e-16_ohm_m2": 10.8, "resistivity_times_mean_free_path_along_worst_axis_1e-16_ohm_m2": 25.0}, "structure": {"cell": {"a": 7.57, "c": 4.368}, "sites": [["Ca", "2c", "1/3", "2/3", 0], ["Au", "3f", 0.2169, 0, 0], ["Au", "3g", 0.6752, 0, 0.5], ["Si", "3g", 0.3567, 0, 0.5]], "relaxed_in": "r²SCAN", "starting_structure": "a calculated one from the Alexandria database"}, "ground_state": {"method": "r²SCAN", "program": "dft", "energy_above_hull_meV_per_atom": 0, "magnetic_order": "none"}, "notes_on_the_results": {"notes": ["The plasma frequency is 3.49 eV in the ab plane and 5.58 along c, with a root mean square of 4.30. On their own k-mesh, these sums have 0.40 states per eV and atom at the Fermi level.", "The resistivity times λ is 25.0 × 10⁻¹⁶ Ω m² in the ab plane and 10.8 along c, with a harmonic mean of 17.4."]}, "run_times": {"this_property": ["r²SCAN single point with band energies (11 atoms, 243 k-points, bands at 42 k-points): 29 s on 4 vCPUs (AMD EPYC).", "r²SCAN single point with band energies, 6 runs (11 atoms, 243 k-points): from 15 s (bands at 96 k-points) to 42 s (bands at 320 k-points) on 16 vCPUs (AMD EPYC), summing to 3.0 min.", "BoltzTraP2, band interpolation and Boltzmann transport, 4 runs (11 atoms): from 10 s (6 bands, 42 irreducible k-points) to 11 s (7 bands, 528 irreducible k-points) on 4 vCPUs (Intel Xeon), summing to 41 s.", "Together these used 52 vCPU-minutes."]}}